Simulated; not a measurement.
{"formula": "Mg2RuZn", "space_group": "Imm2", "property": "plasma frequency and Fermi velocity", "method": {"name": "r²SCAN", "program": "The DFT code and BoltzTraP2 26.3.1", "known_error": "In our tests on 28 metals, its plasma frequencies missed the measured ones by 13% in the median and were mostly too high, most of all in the magnets Fe and FeSn, at 1.7 and 2.6 times the measured."}, "notes": ["BoltzTraP2 interpolated the bands from 484 irreducible k-points. The sums over the Fermi surface are at 300 K, without spin–orbit coupling. The plasma frequency is Drude's, unscreened. All electrons are taken to have one mean free path λ, which isn't calculated. Correlations that make electrons heavier are left out."], "values": {"plasma_frequency_eV": 4.59, "rms_fermi_velocity_1e5_m_per_s": 5.27, "resistivity_times_mean_free_path_1e-16_ohm_m2": 12.7, "lowest_plasma_frequency_eV": 3.75, "highest_plasma_frequency_eV": 5.12, "resistivity_times_mean_free_path_along_best_axis_1e-16_ohm_m2": 10.3, "resistivity_times_mean_free_path_along_worst_axis_1e-16_ohm_m2": 17.6}, "structure": {"cell": {"a": 3.452, "b": 4.191, "c": 8.669}, "sites": [["Mg", "2a", 0, 0, 0], ["Mg", "2b", 0, 0.5, 0.2316], ["Ru", "2a", 0, 0, 0.4805], ["Zn", "2b", 0, 0.5, 0.7555]], "relaxed_in": "r²SCAN", "starting_structure": "a calculated one from the Alexandria database"}, "ground_state": {"method": "r²SCAN", "program": "dft", "energy_above_hull_meV_per_atom": 104, "magnetic_order": "none"}, "notes_on_the_results": {"notes": ["The plasma frequency is 5.12 eV along c, 4.78 along b and 3.75 along a, with a root mean square of 4.59. On their own k-mesh, these sums have 0.45 states per eV and atom at the Fermi level.", "The resistivity times λ is 10.3 × 10⁻¹⁶ Ω m² along c, 12.1 along b and 17.6 along a, with a harmonic mean of 12.7."]}, "run_times": {"this_property": ["r²SCAN single point with band energies, 3 runs (4 atoms, 768 k-points): from 17 s (bands at 320 k-points) to 29 s (bands at 484 k-points) on 4 vCPUs (AMD EPYC), summing to 65 s.", "BoltzTraP2, band interpolation and Boltzmann transport, 2 runs (4 atoms, 2 bands): 4 s (202 irreducible k-points) and 5 s (484 irreducible k-points) on 4 vCPUs (AMD EPYC).", "Together these used 4.9 vCPU-minutes."]}}